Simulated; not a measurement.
{"formula": "Cs2LaCuBr6", "space_group": "P-3m1", "property": "relaxed structure and formation energy", "method": {"name": "r²SCAN+rVV10", "program": "dft"}, "notes": ["A learned potential took the relaxation's first steps, and DFT finished it. No distortion of lower symmetry was looked for, except any that an order of spins or orbitals brings, so the crystal may be unstable against one.", "The hull is built from a list of measured and predicted phases of these elements, in the same method. Most of those were relaxed by a learned potential and then loosely by DFT, which in a few left the potential's cell as it was.", "In our tests the cohesive energies of 22 transition metals missed by 0.4 eV per atom on average, and a compound carries its elements' errors in proportion.", "Our list of phases has no other structure of this formula, so none was compared.", "r²SCAN binds monovalent Cu in halides too weakly against divalent Cu and the metal, by 0.3 to 0.5 eV for each Cu atom in our tests against measurement. So it makes the real CuCl, CuBr and CuI unstable, and halides with less Cu too stable.", "r²SCAN+rVV10 puts Cu's and Ag's filled d levels too high, so such a compound's gap is typically 1 to 2 eV too narrow, and can close."], "structure": {"cell": {"a": 7.753, "c": 6.6}, "sites": [["Cs", "2d", "1/3", "2/3", 0.2574], ["La", "1a", 0, 0, 0], ["Cu", "1b", 0, 0, 0.5], ["Br", "6i", 0.1699, 0.8301, 0.7277]], "relaxed_in": "r²SCAN+rVV10", "before_relaxation": {"source": "a calculated one from the Alexandria database", "space_group": "P-3m1", "cell": {"a": 8.023, "c": 6.779}, "sites": [["Cs", "2d", "1/3", "2/3", 0.275], ["La", "1a", 0, 0, 0], ["Cu", "1b", 0, 0, 0.5], ["Br", "6i", 0.1646, 0.8354, 0.7306]]}}, "values": {"formation_energy_eV_per_atom": -1.79, "energy_above_hull_meV_per_atom": 56, "cohesive_energy_eV_per_atom": 3.67, "band_gap_eV": 2.62, "gap_is_direct": false, "least_direct_gap_eV": 2.64, "density_g_per_cm3": 4.58, "volume_Å3_per_atom": 34.35, "magnetic_order": "none", "dimensions_of_bonding": 3, "is_polar": false, "nearest_neighbours_Å": {"Cu–Br": 2.73, "La–Br": 2.9, "Cs–Br": 3.8}, "neighbours": {"Cs": "12 Br (3 at 3.80, 6 at 3.88 and 3 at 4.13 Å) [CsBr₁₂ anticuboctahedron]", "La": "6 Br at 2.90 Å and 2 Cu at 3.30 Å [LaBr₆ octahedron, angles 86 to 94°]", "Cu": "6 Br at 2.73 Å and 2 La at 3.30 Å [CuBr₆ octahedron]", "Br": "1 Cu at 2.73 Å, 1 La at 2.90 Å and 4 Cs (1 at 3.80, 2 at 3.88 and 1 at 4.13 Å)"}, "lowest_mixture_of_other_formulas": [{"formula": "Cs2LaBr5", "space_group": "Pnma", "share_of_atoms": 0.8, "formation_energy_eV_per_atom": -2.219, "structure_is_from": "the Materials Project"}, {"formula": "Cu3Br4", "space_group": "P-43m", "share_of_atoms": 0.175, "formation_energy_eV_per_atom": -0.405, "structure_is_from": "OQMD"}, {"formula": "Cu", "share_of_atoms": 0.025}], "energy_above_that_mixture_meV_per_atom": 56}, "notes_on_the_results": {"notes": ["Through its 6 Br, La shares faces with 2 Cu. Through its 6 Br, Cu shares faces with 2 La. That count leaves out Cs.", "The formation energy is relative to bcc Cs, double hcp La, fcc Cu and solid Br₂.", "No moments survive from a start with parallel spins.", "The band gap is indirect, from a point near k = (0, 0.13, 0.33) to Γ. The least direct gap lies at A. Here k is in the reciprocal axes of the conventional cell."], "on_the_method": {"known_error": "On compounds with a large volume per atom in our tests, it missed measured formation enthalpies by 0.06 eV per atom and volumes by 1.7% on average. Its competing phases and elements may have used any of our builds. Put on one zero, their energies agreed within 0.13 meV per atom in nine of ten, but about one magnetic run in fifty ended in another state."}}, "run_times": {"relaxation_and_ground_state": ["The learned potential PET-MAD, first guess at the structure, which DFT may not use (10 atoms): 9 s on 4 vCPUs (AMD EPYC).", "r²SCAN+rVV10 single point, 2 runs (10 atoms): 9 s (36 k-points, spin-polarised) and 9 s (150 k-points) on 4 vCPUs (AMD EPYC).", "r²SCAN+rVV10 relaxation (10 atoms, 36 k-points, 6 steps): 13 s on 4 vCPUs (AMD EPYC).", "r²SCAN+rVV10 single point with band energies (10 atoms, 36 k-points, bands at 52 k-points): 7 s on 16 vCPUs (Intel Xeon).", "r²SCAN+rVV10 single point with band energies (10 atoms, 36 k-points, bands at 32 k-points): 15 s on 4 vCPUs (AMD EPYC).", "Together these used 5.5 vCPU-minutes."]}}